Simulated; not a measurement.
{"step": "CHOH* → HCO* + H*", "face": "RhAl(110)", "about": "Part of a network of reactions for the thermal atomic layer deposition of RhAl on itself. The slab was cut from the crystal at rev-vdW-DF2's lattice (a = 2.990 Å), and is 6.4 Å thick, with its lowest 50% of atoms held and Al and Rh outermost. In rev-vdW-DF2 it had the lowest surface energy of 8 endings of 5 low-index faces that aren't polar, each in its smallest cell, at chemical potentials midway between those of the film's equilibria with its two neighbouring solids. In rev-vdW-DF2's tests of this slab with Cl, CO and an adatom, a finer k-mesh than the energies' moved an energy of adsorption by up to 0.04 eV (2.3%), a wider cell (where the site was the same) by 0.009 eV (0.5%), and more held layers by 0.06 eV (3.7%), where the percentages are of those energies' mean size.", "method": "Plane-wave PAW DFT in our DFT code. rev-vdW-DF2 made the structures and vibrations, from starts that learned potentials proposed, and r²SCAN+rVV10, optB88-vdW and RPBE are single points on those structures. optB88-vdW is close kin to rev-vdW-DF2, so their agreement shows little, and RPBE has no dispersion, so it binds large fragments too weakly. A star marks what is adsorbed. Each fragment is alone in its cell on a clean face, where a film that grows is crowded and rough. Energies are electronic, with no zero-point energy unless they say so. The slab is Al32Rh32, with its lowest 32 atoms held, in a cell of 1.01 nm² by 22.5 Å, with a dipole correction. Its k-mesh is 2×2 shifted for structures and 3×3 for energies, which are extrapolated from a Gaussian smearing of 0.2 eV. Each energy had a search for lower electronic states. rev-vdW-DF2's also tested for a magnet, and the other methods have spin only where it found one. Wavenumbers are with the slab held still, so by the reduced mass the stretch of a bond to one of its atoms is too low, by up to about half where that atom is much the lighter. Reactants and products are each at their lowest found, and apart, from runs that aren't among those timed here. Atoms count as bonded within 1.22 times the sum of their covalent radii plus 0.1 Å, and hollows of different stacking aren't told apart.", "search": "The learned potential PET-MAD began 18 scans and 40 guesses with the bonds half made, and refined the lowest, which it also tried at 24 other places. Another learned potential climbed from 32 copies of the lowest tops. DFT tried 3 of the lowest paths, and a lower one may exist. Moves between sites and conformers are taken to be faster than the step. One calculator jumped between all these structures, which is the likely cause of any warning on its trajectory's energy.", "known_errors": ["Against 15 barriers of small molecules on Ru, Rh, Ir and NiAl, derived from measurements (three are those of functionals that match molecular beams, one of them RPBE), the mean absolute error was 0.41 eV (46% of the mean size) in rev-vdW-DF2, 0.50 (55%) in r²SCAN+rVV10, 0.35 (39%) in optB88-vdW and 0.16 (18%) in RPBE. On average rev-vdW-DF2 put the 7 from the gas 0.56 eV (77%) too low, the 5 splittings on the surface 0.29 eV (31%) too low and the 3 recombinations 0.28 eV (22%) too high. In rev-vdW-DF2, 29 differences between them of over 0.2 eV (0.87 on average) were 58% off, and 86% had the right sign. So rev-vdW-DF2 missed our pass mark (0.2 eV and 25%, with differences under 50% off and 85% right in sign). RPBE met it. Trends between faces are barely tested. No measured case had a halogen, a precursor or a large ligand, or was on Mo or a silicide.", "A random 162 steps were searched again on PET-MAD alone, about three times as hard and from another seed. In rev-vdW-DF2 its top was over 0.1 eV lower (about 14% of a typical barrier) in 24, and that much higher in 11. Only 10 of the lower ones were converged saddles that lead to the products, and those were at most 0.5 eV lower.", "As a test of the program alone, VASP made r²SCAN+rVV10 single points on the same structures for 1099 steps of smaller fragments without spin. Its barriers differed from our DFT code's by a mean 0.004 eV (0.6% of their mean size), and by at most 0.03."], "outcome": "The top is a saddle that was converged on DFT's forces, with a negative curvature along its mode. DFT relaxations from its two sides gave the structures before and after it. Those could stop at 0.05 eV/Å, so either may be a shelf and no true minimum.", "top_above_the_reactants_eV": {"rev-vdW-DF2": 0.35, "r²SCAN+rVV10": 0.38, "optB88-vdW": 0.38, "RPBE": 0.39, "range": "0.04 eV, 11% of their mean size (0.03 eV without RPBE)"}, "reaction_energy_eV": {"rev-vdW-DF2": -0.74, "r²SCAN+rVV10": -0.82, "optB88-vdW": -0.76, "RPBE": -0.61, "range": "0.21 eV, 29% of their mean size (0.08 eV without RPBE)", "signs": "agree"}, "rates": {"about": "By transition-state theory, at kT/h over the highest in free energy of the top and the two sides, with no tunnelling, diffusion or count of equivalent paths. Where two fragments meet, a constant is per site, and is to be multiplied by both coverages. The adsorbate's atoms vibrate harmonically on a rigid slab, with imaginary modes and those under 50 cm⁻¹ raised to that, which understates the entropy of what is loosely bound.", "°C": [200, 300, 400], "forward": {"rev-vdW-DF2_zero_point_change_to_the_top_eV": -0.19, "rev-vdW-DF2_prefactor_over_the_top_at_300_°C_per_s": "3.9e+12", "log10_rate_constant_per_s": {"rev-vdW-DF2": [10.8, 11.2, 11.5], "r²SCAN+rVV10": [10.5, 10.9, 11.2], "optB88-vdW": [10.5, 10.9, 11.2], "RPBE": [10.4, 10.8, 11.1], "range": [0.4, 0.4, 0.4], "range_without_RPBE": [0.3, 0.3, 0.3]}}, "backward": {"rev-vdW-DF2_zero_point_change_to_the_top_eV": -0.03, "rev-vdW-DF2_prefactor_over_the_top_at_300_°C_per_s": "1.3e+13", "log10_rate_constant_per_s": {"rev-vdW-DF2": [1.8, 3.8, 5.2], "r²SCAN+rVV10": [0.6, 2.9, 4.4], "optB88-vdW": [1.2, 3.3, 4.8], "RPBE": [2.7, 4.6, 5.9], "range": [2.1, 1.7, 1.5], "range_without_RPBE": [1.2, 0.9, 0.8]}}}, "in_rev-vdW-DF2": {"apart": {"CHOH*": "C to 1 Rh", "HCO*": "C to 1 Al and 1 Rh; O to 1 Al", "H*": "H to 1 Al and 2 Rh"}, "along_the_path": {"before": {"eV_against_the_top_on_the_structures_mesh": -0.24, "parting_O3–H4_Å": 1.0, "bonded": "C to 1 Rh"}, "top": {"eV_against_the_top_on_the_structures_mesh": 0.0, "parting_O3–H4_Å": 1.29, "bonded": "C to 1 Rh; H to 1 Rh"}, "after": {"eV_against_the_top_on_the_structures_mesh": -0.52, "parting_O3–H4_Å": 2.43, "bonded": "C to 1 Rh; H to 1 Rh"}}, "at_the_top": {"bonds_to_the_slab_Å": {"C1–Rh(s)": [2.0], "H4–Rh(s)": [1.99]}, "own_bonds_Å": {"C1–H2": 1.11, "C1–O3": 1.27}, "bader_charge_e": -0.23, "bader_charges_e": {"C1": 0.55, "H2": 0.08, "O3": -1.05, "H4": 0.2}, "work_function_eV": {"clean": 5.05, "with_it": 4.92}, "d_band_centre_of_the_bonded_atoms_when_clean_eV": -1.61, "largest_move_of_a_slab_atom_Å": 0.2, "wavenumbers_cm-1": "1216i 95 182 230 340 523 719 885 1155 1261 1386 2896", "structure_Å": "C1 0.00 0.00 1.84; H2 -0.62 0.46 2.64; O3 0.95 -0.69 2.34; H4 1.68 -1.20 1.40; Rh(s) -0.65 0.45 0.01; Rh(s) 2.71 -1.93 -0.14"}}, "run_times": ["a search for a fragment's poses with the learned potential PET-MAD (68 atoms): 146 s on 16 vCPUs (Intel Xeon).", "a search for a step's saddles with the learned potential PET-MAD (68 atoms): 721 s on 16 vCPUs (AMD EPYC).", "rev-vdW-DF2 search for a saddle and its ends in our DFT code, with the learned potential PET-MAD choosing the steps, 2 runs (68 atoms): 268 to 288 s each on 16 vCPUs (AMD EPYC).", "rev-vdW-DF2 relaxation of a slab in our DFT code (64 atoms): 21 s on 16 vCPUs (AMD EPYC).", "rev-vdW-DF2 single point on a slab in our DFT code, with a search for lower electronic states, 3 runs (64 to 68 atoms): 12 to 139 s each on 16 vCPUs (AMD EPYC).", "r²SCAN+rVV10 single point on a slab in our DFT code, with a search for lower electronic states, 2 runs (64 to 68 atoms): 55 to 156 s each on 16 vCPUs (AMD EPYC).", "optB88-vdW single point on a slab in our DFT code, with a search for lower electronic states, 2 runs (64 to 68 atoms): 19 to 32 s each on 16 vCPUs (AMD EPYC).", "RPBE single point on a slab in our DFT code, with a search for lower electronic states, 2 runs (64 to 68 atoms): 16 to 18 s each on 16 vCPUs (AMD EPYC).", "searches for saddles and their ends with a learned potential, and not DFT (68 atoms): 15 s on one shared H100.", "rev-vdW-DF2 force constants of an adsorbate by finite differences in our DFT code (68 atoms): 191 s on 16 vCPUs (AMD EPYC)."]}